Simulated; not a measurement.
{"formula": "Na2PdIn8", "space_group": "P4/mmm", "property": "Bader charges", "method": {"name": "r²SCAN, with Bader's analysis of the density", "program": "our DFT code", "known_error": "In our tests on over 100 crystals, our DFT code's and VASP's mean charges of an element differed by 0.01 e in the median, and by about 0.3 e at most, in perchlorates, where our DFT code's match a calculation with all the electrons."}, "notes": ["Sites are numbered by element in the order of the structure's list, and are given only where an element's atoms differ by 0.05 e or more.", "A Bader charge is not an oxidation state: in a salt it's usually smaller, and in an alloy it also counts how the atoms share the space.", "Our own script averages the atoms' charges, and gives any maximum of the density on a bond between two like atoms of a non-metal or metalloid to those atoms.", "Electrons between the atoms, as in an electride, count as an atom's unless the density has a maximum there."], "values": {"mean_charges_e": {"Na": 0.8, "Pd": -0.89, "In": -0.09}, "charges_of_unlike_sites_e": {"In1": -0.24, "In2": -0.3, "In3": 0.09}, "mean_basin_volumes_Å3": {"Na": 9.1, "Pd": 22.0, "In": 28.1}}, "structure": {"cell": {"a": 4.663, "c": 12.181}, "sites": [["Na", "2g", 0, 0, 0.3111], ["Pd", "1a", 0, 0, 0], ["In", "2e", 0, 0.5, 0.5], ["In", "2h", 0.5, 0.5, 0.3069], ["In", "4i", 0, 0.5, 0.1259]], "relaxed_in": "r²SCAN", "starting_structure": "a calculated one from the Alexandria database"}, "ground_state": {"method": "r²SCAN", "program": "our DFT code", "energy_above_hull_meV_per_atom": 29, "magnetic_order": "none"}, "run_times": {"this_property": ["Our DFT code, r²SCAN single point with Bader charges (11 atoms, 324 k-points): 37 s on 4 vCPUs (Intel Xeon)."]}}